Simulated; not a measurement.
{"series": "Ions by the loss of Cl from AlClₙ(AsH3), in the gas", "what_changes": "the number of Cl ligands, n", "about": "These values are gathered from the members' own records, and the series may have further members that aren't given here. A pair of members is compared in the methods that have both. The methods disagree on it if two put it in opposite orders, each by more than any stated margin, and it's otherwise too close to tell if one is within that margin. Signs are counted likewise. A percentage is null where the mean size is within the margin. Agreement between methods doesn't show that they're right.", "quantities": [{"quantity": "the threshold at 0 K of dissociative attachment, with the electron on what is lost, in eV"}, {"quantity": "the threshold at 0 K of dissociative ionisation, in eV", "methods_and_checks": ["A threshold is the least energy that an electron has to bring for the parts at rest, with no barrier or resonance calculated, and a negative one means that the step gives out energy. Single points in PySCF, in a triple-zeta basis with diffuse functions (quadruple zeta for CCSD(T)), on ωB97X-D3(BJ) structures, with a shared spin–orbit shift and, unless the value is vertical, zero-point energy. A member may never have been made. Each ion has the lowest form that any start reached. Other isomers weren't searched for, and may lie lower. The check that follows covers only the members that are marked as within it. On 16 measured thresholds of dissociative ionisation (of halomethanes, three hydrides and three carbonyls), ωB97M-V is off by a mean of 0.25 eV (2.1%), which passes the limit of 3% that was set beforehand, as do its trends."], "members": [{"member": "e⁻ + AlCl(AsH3) → Al(AsH3)⁺ + Cl + 2 e⁻", "ωB97M-V": 10.4, "PBE0-D3(BJ)": 10.45, "r²SCAN-D4": 10.57, "B2GP-PLYP-D3(BJ)": 10.36, "CCSD(T)": 10.46}, {"member": "e⁻ + AlCl2(AsH3) → AlCl(AsH3)⁺ + Cl + 2 e⁻", "ωB97M-V": 10.96, "PBE0-D3(BJ)": 11.0, "r²SCAN-D4": 11.09, "B2GP-PLYP-D3(BJ)": 10.91, "CCSD(T)": 11.02}, {"member": "e⁻ + AlCl3(AsH3) → AlCl2(AsH3)⁺ + Cl + 2 e⁻", "ωB97M-V": 11.48, "PBE0-D3(BJ)": 11.44, "r²SCAN-D4": 11.5, "B2GP-PLYP-D3(BJ)": 11.41, "CCSD(T)": 11.46}], "agreement": {"margin": 0.05, "all methods": {"on_each_member's_sign": {"agree": 3, "disagree": 0}, "on_each_pair's_order": {"agree": 3, "disagree": 0}}, "PBE0-D3(BJ) against ωB97M-V": {"on_each_member's_sign": {"agree": 3, "disagree": 0}, "on_each_pair's_order": {"agree": 3, "disagree": 0}, "mean_difference": 0.0167, "mean_absolute_difference_as_percent_of_the_mean_size": 0.4, "mean_absolute_difference_in_changes_between_members_as_percent_of_their_mean_size": 8.3}, "r²SCAN-D4 against ωB97M-V": {"on_each_member's_sign": {"agree": 3, "disagree": 0}, "on_each_pair's_order": {"agree": 3, "disagree": 0}, "mean_difference": 0.107, "mean_absolute_difference_as_percent_of_the_mean_size": 1.0, "mean_absolute_difference_in_changes_between_members_as_percent_of_their_mean_size": 13.9}, "B2GP-PLYP-D3(BJ) against ωB97M-V": {"on_each_member's_sign": {"agree": 3, "disagree": 0}, "on_each_pair's_order": {"agree": 3, "disagree": 0}, "mean_difference": -0.0533, "mean_absolute_difference_as_percent_of_the_mean_size": 0.5, "mean_absolute_difference_in_changes_between_members_as_percent_of_their_mean_size": 2.8}, "CCSD(T) against ωB97M-V": {"on_each_member's_sign": {"agree": 3, "disagree": 0}, "on_each_pair's_order": {"agree": 3, "disagree": 0}, "mean_difference": 0.0333, "mean_absolute_difference_as_percent_of_the_mean_size": 0.4, "mean_absolute_difference_in_changes_between_members_as_percent_of_their_mean_size": 7.4}}}, {"quantity": "the threshold at 0 K of dissociative attachment, with the electron on what remains, in eV"}]}